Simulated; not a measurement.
{"formula": "CaMg4Ga2", "space_group": "P4_2/mnm", "property": "electric field gradients and quadrupole couplings", "method": {"name": "r²SCAN", "program": "dft", "known_error": "In our tests on 74 crystals, 83 quadrupole couplings of various elements lay typically 10% from the measured ones, and within 25% four times in five, though small ones can be far off."}, "notes": ["The gradients are for atoms at rest. Vzz is the tensor's principal value of largest size. A coupling is the size of eQVzz/h, for the isotope's tabulated quadrupole moment Q (Stone, IAEA, INDC(NDS)-0833, 2021)."], "caution": "Some of these results are doubtful; see the notes after them.", "values": {"sites": {"Ca": {"Vzz_1e21_V_per_m2": -1.11, "asymmetry": 0.02, "isotope": "43Ca", "quadrupole_coupling_size_MHz": 1.09, "highest_NQR_line_MHz": 0.234}, "Mg": {"Vzz_1e21_V_per_m2": 1.09, "asymmetry": 0.04, "isotope": "25Mg", "quadrupole_coupling_size_MHz": 5.24, "highest_NQR_line_MHz": 1.57}, "Ga": {"Vzz_1e21_V_per_m2": 3.81, "asymmetry": 0.7, "Vzz_axis": "at right angles to c", "isotope": "69Ga", "quadrupole_coupling_size_MHz": 15.7, "highest_NQR_line_MHz": 8.48}}}, "structure": {"cell": {"a": 8.366, "c": 4.502}, "sites": [["Ca", "2a", 0, 0, 0], ["Mg", "8i", 0.1629, 0.5908, 0], ["Ga", "4f", 0.2795, 0.2795, 0]], "relaxed_in": "r²SCAN", "starting_structure": "a calculated one from the Alexandria database"}, "ground_state": {"method": "r²SCAN", "program": "dft", "energy_above_hull_meV_per_atom": 16, "magnetic_order": "none"}, "notes_on_the_results": {"notes": ["By Löwdin's projections, Ga's p orbital along the axis of Vzz holds 1.17 electrons, and the two across it 1.24 each on average. These counts move charge from anions to cations, so they compare only between sites with like neighbours, and to about 0.03 electron. In our tests an imbalance of under 0.2 electron followed the gradient poorly.", "At Ca and Mg, a coarser mesh of k-points may change the gradient by up to a quarter, or by 0.04 × 10²¹ V/m² where it is small."]}, "run_times": {"this_property": ["r²SCAN single point with electric field gradients (14 atoms, 576 k-points): 8 s on 16 vCPUs (AMD EPYC).", "r²SCAN single point with electric field gradients (14 atoms, 300 k-points): 28 s on 4 vCPUs (Intel Xeon).", "r²SCAN single point (14 atoms, 300 k-points): 46 s on 4 vCPUs (Intel Xeon).", "Together these used 7.1 vCPU-minutes."]}}